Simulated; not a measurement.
{"formula": "GeTe", "space_group": "R3m", "property": "point defect", "of": {"defect": "N on Te's site"}, "method": {"name": "HSE06 supercell at one k-point, with the atoms relaxed from where r²SCAN+rVV10 left them after a search in PBEsol, and corrected for its size, with r²SCAN+rVV10's changes of energy in a larger supercell of 100 atoms", "program": "VASP 6.6.1, with our DFT code for the band gap and the permittivities, and pydefect 0.10.1 for the correction", "known_error": "Only two deep acceptors' levels were checked, which were 0.06 and 0.13 eV deeper than measured; those tests had no larger supercell and no relaxation in the hybrid."}, "notes": ["Charges from +1 to −1 were calculated, in a supercell of 50 atoms whose images lie 10.8 Å apart. There, at one mean-value k-point, away from Γ, VASP relaxed 14 defect structures with PBEsol, and then, with r²SCAN+rVV10, the best at each charge that the defect held. A relaxation stops, often at its first step in the second functional, once it is predicted to gain under 4 meV more in the first or 8 meV in the second, and that gain is counted. One that runs out of steps may have up to 50 meV left. The size correction (after Kumagai and Oba) uses a static permittivity of 39 to 104 by axis.", "Only the nearest neighbours are listed, so longer bonds may be left out.", "A shallow level's depth isn't the hybrid's own, since the model takes its mass and permittivity from the study in r²SCAN.", "The remaining notes are on the crystal's structure and ground state.", "A real form can lie above another if it is made at high pressure or temperature. DFT can also misrank two forms, as r²SCAN puts rutile above anatase, and hcp Co above bcc.", "Without spin–orbit coupling, a narrow gap in r²SCAN+rVV10 of a compound of Sb, Te, Hg or Tl can be too wide as well as too narrow."], "caution": "Some of these results are doubtful; see the notes after them.", "structure": {"cell": {"a": 4.172, "c": 10.81}, "sites": [["Ge", "3a", 0, 0, 0], ["Te", "3a", 0, 0, 0.4677]], "relaxed_in": "r²SCAN+rVV10", "starting_structure": "a calculated one from the Materials Project"}, "values": {"host_band_gap_eV": 0.73, "stable_charges": [0, -1], "transition_levels": [{"charges": "0/-1", "above_valence_band_eV": 0.0, "below_conduction_band_eV": 0.73, "kind": "shallow acceptor"}]}, "ground_state": {"method": "r²SCAN+rVV10", "program": "our DFT code", "energy_above_hull_meV_per_atom": 24, "magnetic_order": "none"}, "notes_on_the_results": {"notes": ["VASP then relaxed the perfect cell and three of the defect's structures in HSE06, on the same lattice but without dispersion forces. The perfect cell's atoms moved by up to 0.01 Å, which gained 0.02 eV, and the defect's structures were given the same moves beforehand. The valence-band top is the perfect cell's highest level, moved by r²SCAN's step from its k-point to the true top, and the gap of 0.7 eV is HSE06's by our DFT code. These values leave out spin–orbit coupling, which narrows the ground state's gap by 0.08 eV.", "With r²SCAN+rVV10, VASP also relaxed the states that are stable or nearly so in a larger supercell, of 100 atoms whose images lie 14.0 Å apart, and corrected them likewise. That changed their energies by −0.28 eV at −1. HSE06 wasn't run in that cell, and its energies at those charges are given the same changes.", "As the Fermi level rises through the gap, the defect's charge goes from 0 to −1. (0/−1) is shallow: no deeper state of its hole was found, and a hydrogen-like model with a calculated band mass of 0.18 free-electron masses binds it by under 0.01 eV. No positive state was found to be stable in the gap.", "Counting from the valence-band top, the study from r²SCAN+rVV10's energies, in the same gap, has (0/−1) shallow, under 0.01 eV from the valence-band top by a hydrogen-like model.", "At a charge of −1, it has 3 Ge at 1.94 Å, where Te had 6 Ge at 2.80 to 3.24 Å, and lies 0.8 Å off the site.", "In HSE06 some of the charge is in a band at a charge of 0, so that state is left out.", "The defect's own relaxation in HSE06 gained 0.05 eV at +1 and 0.02 eV at −1.", "These further numbers aren't settled. A state at a charge of 0 isn't counted, since some of the charge is in a band. If it is counted, then by HSE06's own states, at +1, 0 and −1, (0/−1) lies 0.53 eV inside the valence band. The energy of so spread a hole depends on the cell. At its one k-point, the perfect crystal's highest filled level lies 0.41 eV below the valence-band top, and the hole gains up to 0.10 eV by exchange with itself.", "The remaining notes are on the crystal's structure and ground state.", "The crystal lies 24 meV per atom above another structure of this formula, one from Alexandria in space group R-3m, whose strongest bonds, judged by their lengths, form layers."]}, "run_times": {"this_property": ["Our DFT code, r²SCAN single point, 2 runs (2 atoms): 4 s (9×9×9 k-mesh) and 7 s (196 k-points) on 4 vCPUs (Intel Xeon).", "Our DFT code, r²SCAN single point with band energies, 4 runs (2 atoms): from 4 s (432 k-points, bands at 45 k-points) to 12 s (432 k-points, bands at 249 k-points) on 4 vCPUs, summing to 24 s.", "Our DFT code, HSE06 single point with band energies (2 atoms, 7×7×7 k-mesh, bands at 8 k-points): 24 s on 16 vCPUs (AMD EPYC).", "Our DFT code, r²SCAN DFPT Γ-point phonons, permittivity and Born charges with their ground state (2 atoms, 9×9×9 k-mesh, 18×18×18 k-mesh for the density and further k-points of its own for the field's response): 2.0 min on 4 vCPUs (AMD EPYC).", "pydefect, finite-size charge corrections, 15 runs: 2 to 3 s each on 4 vCPUs, summing to 32 s.", "Its runs, timed or not, include those on the perfect crystal, and the semilocal search for the defect's structures."]}}